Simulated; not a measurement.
{"formula": "Cu3NbO4", "space_group": "I-42m", "property": "dielectric response", "method": {"name": "r²SCAN perturbation theory, at 0 K", "program": "dft", "known_error": "In our tests against measurements, in r²SCAN, electronic permittivities were typically 5% off (81 crystals)."}, "notes": ["HSE06, or a U, can also open a gap in a crystal that is really a metal, and an insulator's response then doesn't apply to it.", "The remaining notes are on the crystal's structure and ground state.", "r²SCAN binds monovalent Cu in oxides too weakly against divalent Cu and the metal, by about 0.1 eV for each Cu atom in our test against measurement. So it makes Cu₂O unstable against CuO and Cu, though the real one is stable.", "r²SCAN puts Cu's and Ag's filled d levels too high, so such a compound's gap is typically 0.8 to 1.5 eV too narrow, and can close."], "caution": "Some of these results are doubtful; see the notes after them.", "values": {"static_permittivity": null, "electronic_permittivity": null, "ionic_permittivity": null, "refractive_index": null, "principal_refractive_indices": null, "birefringence": null, "reflectance_below_the_gap": null, "electronic_polarisability_Å3_per_formula_unit": null, "static_permittivity_tensor": null, "electronic_permittivity_tensor": null, "born_charges_e": null, "infrared_active_frequencies_cm-1": null, "permittivity_that_each_adds": null, "other_optical_frequencies_cm-1": null, "highest_polar_longitudinal_frequency_cm-1": null}, "structure": {"cell": {"a": 4.65, "c": 9.142}, "sites": [["Cu", "2a", 0, 0, 0], ["Cu", "4d", 0, 0.5, 0.25], ["Nb", "2b", 0, 0, 0.5], ["O", "8i", 0.2347, 0.2347, 0.3816]], "relaxed_in": "r²SCAN", "starting_structure": "a calculated one from the Open Quantum Materials Database"}, "ground_state": {"method": "r²SCAN", "program": "dft", "energy_above_hull_meV_per_atom": 206, "magnetic_order": "none"}, "notes_on_the_results": {"notes": ["No permittivity is given. In r²SCAN the crystal has no gap, so it screens a steady field completely.", "The crystal has no gap in r²SCAN, and a separate run found one of 1.37 eV in HSE06."]}}